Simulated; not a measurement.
{"material": "amorphous Y₂O₃", "defect": "Ta in place of Y", "method": "These results are calculated by density functional theory, in the hybrid HSE06 unless a key names another functional. The film is modelled by 6 periodic cells, with no surface, which were chosen from 12 for a low energy and a wide gap. First the learned potential PET-MAD-S 1.6 quenched them from the melt at about 600 K/ps, with springs to keep hot anions from pairing. r²SCAN then aged each by keeping whichever of over 100 local disturbances lowered it, and r²SCAN+rVV10 relaxed it to zero stress. Plain r²SCAN then relaxed its atoms once more. Each site is a random Y atom of a cell. The film only relaxes about the defect, and isn't melted or annealed with it, so an impurity that was there during growth may be bonded otherwise. Our plane-wave PAW DFT code relaxed each charge at fixed volume and spin, first in r²SCAN (500 eV) from distorted starts and from the neighbouring charges' structures, and then in HSE06 (450 eV) from the best of those, at the k-point (¼, ¼, ¼), with Γ too for the band edges. Spin–orbit coupling and zero-point motion are left out. Charged cells have Kumagai and Oba's correction, and vertical levels that of Gake et al., both in our own code, with the film's dielectric constants from perturbation theory in r²SCAN, at Γ in one to three of its cells.", "known_error": "In our tests, mostly on vacancies, H and main-group guests in oxides and nitrides, a site's thermodynamic level in HSE06 moved by 0.05 eV in VASP at the same structures (root mean square), by 0.2 in a cell four times as large, and by 0.2 with 60% more starts, which moved a mean of six sites by 0.1. Most hardly moved, and a few by 1 eV or more. Those starts moved HSE06's vertical levels by 0.4 eV, and formation energies in both HSE06 and r²SCAN by 0.2, apart from two sites in Si₃N₄. Where we compared them, HSE06's gaps of such cells lay from about 1.5 eV under measured ones (SiO₂ and AlN) to about 1 over (Nb₂O₅), so whether a level near an edge is in a real film's gap isn't settled.", "check_against_measurements": "In HSE06, eleven vertical levels in amorphous oxides were 0.9 eV from measured absorption, photoemission and detrapping energies (root mean square), which misses our bar of 0.6, though an absorption also has the attraction that these leave out. The error in a change was 1.2 eV, against 2.1 for predicting none. HSE06's thermodynamic levels in two silicate glasses failed against redox potentials in melts: under 80% of pairs were in order, and changes were worse than predicting none. A melt compensates each charge and these cells don't, and the errors follow the defect's charge, by about 1 eV for each unit.", "definitions": "A level is the Fermi level at which two relaxed charges are equal in energy, whatever barrier lies between them. A vertical level keeps the atoms of its first charge, and has no attraction between electron and hole. Each method's edges are its own highest filled and lowest empty levels of the same cell with nothing added. They can be tail states, and they and the film's own traps can lie on the miscoordinated atoms that a fast quench leaves. U is the level at which a charge gains an electron less that at which it loses one. It is given only at sites where every carrier is on or beside the defect, and the spin on the Ta changes in both steps with no bond between anions made or broken, so its mean needn't be the difference of the mean levels. A carrier counts as spread if under about half of it lies in a sphere of 15 atoms' volume. So small a cell can't hold a shallow, hydrogen-like state. A state with no unpaired electron is spin-restricted. Each method has its own state of each charge, which is the lowest that it found, except that one with a spread carrier has to be 0.7 eV lower to count, and one with a carrier trapped elsewhere 0.5 eV. Charges that weren't tried can be lower, as the film itself can trap further carriers. A bond is any contact within 0.45 Å of the covalent radii's sum that no third atom bridges at over 80°. Formation energies have the Fermi level at the method's own valence edge, and exchange atoms with bcc Ta and hcp Y. They leave out what the glass itself gained, where undoing the defect shows a gain. If the Ta held all the change, its formal valence would be the charge plus 3. An atom's spin or share is that in its Voronoi cell.", "charges_tried": ["+2", "+1", "0", "−1"], "site": "3 of 6", "caution": "Some of these results are doubtful; see the notes after them.", "place_angstrom": [0.92, 3.1, 4.39], "bonds_of_the_Y_that_was_there_in_r2scan": "O at 2.18, O at 2.22, O at 2.27, O at 2.32, O at 2.44, O at 2.47 Å", "the_host_cells_atoms_by_number_of_bonds_in_r2scan": {"O": {"3": 8, "4": 50, "5": 5}, "Y": {"5": 8, "6": 29, "7": 5}}, "structure_before_relaxing_made_from_the_r2scan_host": {"lattice_angstrom": [[11.461, 0.265, 0.094], [0.265, 11.883, 0.125], [0.094, 0.125, 11.383]], "positions_angstrom": {"O1": [6.71, 1.31, 3.44], "O2": [4.58, 6.41, 10.09], "O3": [4.72, 5.18, 1.33], "O4": [3.62, 2.58, 8.12], "O5": [1.41, 2.02, 0.9], "O6": [9.84, 6.15, 3.15], "O7": [6.94, 0.76, 10.71], "O8": [3.59, 11.79, 5.67], "O9": [6.37, 10.37, 5.08], "O10": [2.15, 11.18, 8.25], "O11": [0.48, 10.54, 5.51], "O12": [2.15, 4.86, 11.24], "O13": [4.15, 1.92, 2.2], "O14": [1.6, 4.61, 2.91], "O15": [4.21, 11.12, 2.87], "O16": [2.88, 2.6, 5.21], "O17": [5.67, 2.54, 5.7], "O18": [8.7, 9.06, 3.64], "O19": [7.42, 6.36, 9.62], "O20": [11.04, 9.71, 8.73], "O21": [11.28, 8.02, 6.42], "O22": [7.31, 3.06, 0.83], "O23": [10.63, 5.05, 0.71], "O24": [3.86, 7.91, 2.62], "O25": [1.41, 9.98, 10.68], "O26": [9.98, 2.4, 0.68], "O27": [8.78, 3.75, 6.61], "O28": [8.49, 0.6, 5.7], "O29": [8.32, 6.71, 6.5], "O30": [1.1, 4.23, 8.65], "O31": [-0.27, 1.74, 9.38], "O32": [0.36, 8.18, 3.08], "O33": [2.91, 9.12, 5.62], "O34": [4.68, 5.31, 4.42], "O35": [1.42, 7.47, 0.61], "O36": [7.16, 11.08, 1.8], "O37": [1.02, 0.93, 3.74], "O38": [6.87, 3.22, 9.31], "O39": [7.2, 8.75, 0.53], "O40": [5.21, 5.1, 7.82], "O41": [10.17, 2.69, 3.69], "O42": [10.24, 11.42, 3.48], "O43": [10.7, 6.84, 9.01], "O44": [4.76, 9.11, 8.6], "O45": [5.89, 11.78, 7.91], "O46": [9.0, 0.25, 9.08], "O47": [8.81, 9.64, 6.3], "O48": [10.35, 11.24, 0.39], "O49": [10.15, 7.96, 0.41], "O50": [6.57, 7.58, 3.22], "O51": [7.8, 4.4, 3.88], "O52": [0.31, 1.78, 6.39], "O53": [4.58, 9.03, 11.45], "O54": [4.51, 3.21, 10.85], "O55": [9.44, 4.22, 9.52], "O56": [1.48, 11.01, 1.97], "O57": [2.05, 7.65, 8.48], "O58": [11.37, 4.82, 5.98], "O59": [4.24, 12.1, 10.81], "O60": [2.87, 5.96, 6.44], "O61": [7.75, 5.72, 1.06], "O62": [5.25, 7.91, 6.1], "O63": [7.92, 9.5, 9.15], "Y64": [11.04, 1.03, 2.0], "Y65": [9.46, 8.31, 7.87], "Y66": [5.46, 9.4, 2.04], "Y67": [8.03, 11.24, 3.84], "Y68": [7.23, 8.31, 5.23], "Y69": [8.01, 11.31, 7.62], "Y70": [7.66, 2.53, 5.04], "Y71": [4.81, 10.2, 6.58], "Y72": [10.77, 3.45, 7.81], "Y73": [10.59, 9.27, 4.7], "Y74": [9.08, 3.98, 2.0], "Y75": [9.42, 5.37, 5.15], "Y76": [1.3, 9.39, 7.14], "Y77": [3.5, 6.97, 0.63], "Y78": [10.61, 0.78, 5.13], "Y79": [6.14, 5.49, 2.93], "Y80": [0.55, 7.94, 10.06], "Y81": [7.42, 4.87, 7.98], "Y82": [0.34, 3.37, 10.84], "Y83": [11.73, 9.68, 1.36], "Y84": [3.05, 3.69, 1.46], "Y85": [4.22, 4.07, 6.13], "Y86": [2.85, 0.4, 1.17], "Y87": [11.43, 11.69, 9.73], "Y88": [4.18, 7.09, 7.9], "Y89": [8.35, 10.78, 11.15], "Y90": [3.31, 4.37, 9.44], "Y91": [0.86, 6.01, 7.26], "Y92": [8.53, 7.68, 1.98], "Y93": [6.23, 4.71, 11.03], "Y94": [2.33, 1.22, 7.0], "Y95": [0.31, 6.13, 2.0], "Y96": [6.3, 8.26, 10.08], "Y97": [3.45, 10.3, 9.93], "Y98": [6.14, 1.29, 1.32], "Y99": [5.28, 1.55, 9.31], "Y100": [3.65, 7.23, 4.65], "Y101": [4.55, 1.22, 4.29], "Y102": [9.39, 6.13, 10.63], "Y103": [8.68, 2.21, 10.31], "Y104": [2.3, 10.75, 4.1], "Ta105": [0.92, 3.1, 4.39]}}, "gap_in_hse06_ev": 5.29, "gap_in_r2scan_ev": 4.3, "levels": [{"charges": "+2/+1", "above_valence_edge_in_hse06_ev": 4.34, "below_conduction_edge_in_hse06_ev": 0.95, "above_valence_edge_in_r2scan_ev": 3.25}, {"charges": "+1/0", "above_valence_edge_in_hse06_ev": 3.56, "below_conduction_edge_in_hse06_ev": 1.73, "above_valence_edge_in_r2scan_ev": 2.85}, {"charges": "0/−1", "above_valence_edge_in_hse06_ev": 5.31, "below_conduction_edge_in_hse06_ev": -0.01, "above_valence_edge_in_r2scan_ev": 4.47, "notes_on_hse06": ["Here it lies above the conduction edge, so charge −1 is at best metastable.", "Here a carrier lies mainly on the film's atoms beyond the defect's first neighbours at charge −1, in a trap that the film has anyway or that the defect made."]}, {"charges": "+2/0", "above_valence_edge_in_hse06_ev": 3.95, "below_conduction_edge_in_hse06_ev": 1.34, "above_valence_edge_in_r2scan_ev": 3.05}], "vertical_levels": [{"from_charge": "+1", "to_charge": "+2", "above_valence_edge_in_hse06_ev": 2.24, "below_conduction_edge_in_hse06_ev": 3.06}, {"from_charge": "+1", "to_charge": "0", "above_valence_edge_in_hse06_ev": 5.06, "below_conduction_edge_in_hse06_ev": 0.24}, {"from_charge": "0", "to_charge": "+1", "above_valence_edge_in_hse06_ev": 2.39, "below_conduction_edge_in_hse06_ev": 2.9}, {"from_charge": "0", "to_charge": "−1", "above_valence_edge_in_hse06_ev": 5.53, "below_conduction_edge_in_hse06_ev": -0.24, "notes_on_hse06": ["Here it lies within the conduction band."]}], "u_by_charge_in_hse06_ev": {"+1": -0.77}, "gained_by_the_glass_itself_in_r2scan_ev": 0.25, "states_in_hse06": [{"charge": "+2", "unpaired_electrons": 0, "lowest_of_the_charges_tried_at_fermi_levels": "below 3.95 eV", "correction_included_in_hse06_ev": 0.4, "bonds_of_the_added_Ta": "O at 1.84, O at 1.90, O at 1.93, O at 1.96, O at 2.01 Å", "other_minima": [{"uncorrected_energy_over_this_in_hse06_ev": 0.12, "unpaired_electrons": 0}], "unpaired_electrons_tried_in_either_method": [0], "starts": {"HSE06": 2, "r²SCAN": 15}, "largest_force_ev_per_angstrom": 0.035, "relaxed_positions_of_atoms_that_moved_over_0.15_angstrom": {"O2": [4.87, 6.24, 10.22], "O3": [4.91, 5.05, 1.62], "O4": [3.69, 2.38, 8.08], "O5": [1.5, 2.15, 1.08], "O6": [9.91, 6.91, 3.49], "O7": [7.1, 0.82, 10.54], "O8": [3.42, 11.73, 5.57], "O9": [6.16, 10.54, 4.9], "O10": [2.52, 10.74, 8.07], "O11": [0.46, 10.23, 5.36], "O12": [2.59, 4.79, 11.56], "O14": [2.46, 5.79, 2.85], "O16": [2.42, 3.16, 4.44], "O17": [5.44, 2.36, 5.55], "O18": [8.57, 9.21, 3.58], "O19": [7.82, 6.89, 9.16], "O21": [11.13, 7.67, 6.41], "O22": [7.56, 3.05, 0.95], "O23": [10.78, 5.49, 0.68], "O24": [3.7, 8.33, 2.91], "O25": [1.25, 10.09, 10.74], "O26": [10.21, 2.77, 0.67], "O27": [8.62, 3.86, 6.65], "O28": [8.56, 0.68, 5.58], "O29": [8.23, 6.78, 6.33], "O30": [1.61, 4.39, 8.99], "O31": [0.64, 1.31, 8.72], "O32": [0.65, 8.49, 3.16], "O33": [2.91, 8.8, 5.71], "O34": [4.98, 5.21, 4.68], "O37": [-0.44, 1.88, 3.6], "O38": [7.72, 4.18, 9.65], "O40": [5.08, 4.97, 7.81], "O41": [11.26, 4.66, 3.56], "O42": [10.23, 11.5, 3.19], "O44": [4.76, 8.99, 8.69], "O45": [5.98, 11.69, 7.81], "O46": [9.34, 1.01, 8.55], "O48": [10.24, 11.86, 0.15], "O49": [9.99, 8.82, 0.51], "O51": [8.18, 4.36, 3.88], "O52": [0.44, 1.65, 6.0], "O53": [4.51, 8.81, 11.54], "O54": [5.05, 2.94, 10.77], "O55": [10.33, 3.88, 9.58], "O56": [1.48, 11.26, 2.14], "O57": [1.97, 7.61, 8.61], "O58": [11.39, 4.48, 6.24], "O59": [4.15, 11.88, 10.74], "O60": [2.77, 5.83, 6.44], "O61": [7.94, 5.75, 1.03], "O63": [8.01, 9.81, 9.26], "Y64": [11.06, 1.14, 1.73], "Y65": [9.3, 8.26, 7.96], "Y68": [7.11, 8.43, 5.18], "Y70": [7.49, 2.57, 5.11], "Y71": [4.65, 10.14, 6.69], "Y72": [10.51, 2.79, 7.77], "Y73": [10.47, 8.89, 4.68], "Y74": [9.35, 4.24, 1.98], "Y75": [9.6, 5.53, 5.22], "Y76": [1.24, 9.15, 7.07], "Y77": [3.43, 6.78, 0.87], "Y78": [10.62, 0.41, 4.99], "Y79": [6.36, 5.43, 3.14], "Y80": [0.38, 8.01, 10.18], "Y81": [7.25, 5.24, 7.76], "Y82": [0.66, 3.73, 10.93], "Y83": [11.67, 9.89, 1.45], "Y84": [3.1, 3.76, 2.07], "Y85": [4.07, 3.9, 6.16], "Y89": [8.4, 10.7, 11.31], "Y90": [3.66, 4.22, 9.59], "Y91": [0.86, 5.81, 7.57], "Y93": [6.32, 4.71, 11.28], "Y94": [2.23, 0.93, 7.27], "Y95": [0.45, 6.36, 2.3], "Y97": [3.34, 9.99, 10.05], "Y98": [6.2, 1.42, 1.24], "Y99": [5.19, 1.16, 9.34], "Y100": [3.56, 6.92, 4.57], "Y101": [4.72, 0.7, 4.18], "Y102": [9.34, 5.7, 10.34], "Y103": [8.79, 2.3, 10.51], "Y104": [2.47, 10.0, 3.86], "Ta105": [0.59, 3.14, 4.65]}}, {"charge": "+1", "unpaired_electrons": 1, "carriers": "on or beside the defect", "correction_included_in_hse06_ev": 0.19, "bonds_of_the_added_Ta": "O at 1.89, O at 1.89, O at 2.01, O at 2.14, O at 2.18 Å", "atoms_with_most_spin": [{"atom": "Ta105", "spin": 0.59}], "other_minima": [{"uncorrected_energy_over_this_in_hse06_ev": 0.06, "unpaired_electrons": 1}], "unpaired_electrons_tried_in_either_method": [1], "starts": {"HSE06": 3, "r²SCAN": 19}, "largest_force_ev_per_angstrom": 0.033, "relaxed_positions_of_atoms_that_moved_over_0.15_angstrom": {"O1": [6.51, 1.09, 3.62], "O2": [5.08, 6.22, 10.32], "O3": [4.84, 4.89, 1.58], "O4": [3.81, 2.35, 8.04], "O5": [1.49, 2.06, 0.59], "O6": [9.9, 6.05, 3.05], "O7": [7.07, 0.65, 10.67], "O9": [6.16, 10.04, 4.83], "O10": [2.06, 11.11, 8.47], "O11": [0.66, 10.37, 5.47], "O12": [2.6, 4.81, 11.24], "O13": [4.09, 1.95, 2.05], "O14": [2.57, 5.89, 2.57], "O15": [4.23, 11.32, 2.84], "O16": [2.55, 2.96, 4.68], "O17": [5.37, 3.25, 4.95], "O18": [8.59, 8.72, 3.82], "O19": [7.86, 6.9, 9.18], "O20": [11.03, 9.95, 9.03], "O21": [11.22, 7.95, 6.59], "O22": [7.51, 2.81, 1.09], "O23": [11.11, 5.94, 0.12], "O24": [3.66, 8.72, 3.28], "O25": [1.48, 10.92, 11.46], "O26": [10.21, 3.15, 0.27], "O27": [8.42, 3.83, 6.57], "O28": [8.74, 0.74, 5.55], "O29": [8.3, 6.71, 6.34], "O30": [1.93, 4.49, 8.58], "O31": [0.6, 1.77, 8.86], "O32": [0.63, 8.09, 3.36], "O33": [3.13, 8.93, 6.15], "O34": [4.65, 6.04, 4.95], "O35": [1.52, 7.84, 0.68], "O37": [-1.05, 2.22, 3.4], "O38": [7.83, 4.1, 9.63], "O40": [4.98, 5.21, 7.74], "O41": [12.23, 4.2, 2.78], "O42": [10.18, 10.92, 3.4], "O43": [10.63, 7.06, 9.02], "O44": [4.69, 9.36, 8.83], "O45": [6.32, 11.94, 7.68], "O46": [9.42, 1.12, 8.66], "O47": [8.88, 9.83, 6.36], "O48": [10.14, 12.18, 0.23], "O49": [10.12, 8.95, 0.76], "O50": [6.47, 7.26, 3.02], "O52": [0.36, 1.69, 5.96], "O53": [4.52, 8.79, 11.66], "O54": [5.2, 2.92, 10.6], "O55": [10.65, 4.43, 8.85], "O56": [1.28, 11.62, 2.78], "O57": [2.1, 8.06, 8.99], "O58": [11.21, 4.5, 5.85], "O59": [4.29, 11.79, 10.88], "O60": [2.41, 6.09, 6.35], "O61": [8.1, 5.62, 0.79], "O62": [5.87, 8.09, 7.01], "O63": [8.05, 9.83, 9.29], "Y64": [11.12, 1.5, 1.51], "Y65": [9.2, 8.33, 7.97], "Y67": [7.97, 11.03, 4.02], "Y68": [6.87, 8.03, 5.11], "Y69": [8.41, 11.49, 7.72], "Y70": [7.45, 2.5, 5.04], "Y71": [5.09, 10.28, 6.81], "Y72": [10.33, 2.8, 7.53], "Y73": [10.51, 9.07, 4.86], "Y74": [9.17, 4.15, 1.99], "Y76": [1.17, 9.33, 7.36], "Y77": [3.51, 6.68, 0.63], "Y78": [10.8, 0.48, 4.65], "Y79": [5.82, 5.18, 3.43], "Y80": [0.23, 7.94, 10.38], "Y81": [7.18, 5.34, 7.82], "Y82": [0.77, 3.66, 10.32], "Y83": [11.78, 9.94, 1.86], "Y84": [2.85, 3.72, 1.73], "Y85": [3.82, 4.32, 6.14], "Y86": [2.73, 0.3, 1.1], "Y87": [11.64, 11.94, 9.82], "Y88": [3.93, 7.37, 7.63], "Y89": [8.51, 10.59, 11.42], "Y90": [3.88, 4.28, 9.45], "Y91": [0.53, 5.71, 7.48], "Y93": [6.41, 4.63, 11.37], "Y94": [2.13, 1.14, 7.33], "Y95": [0.46, 6.23, 2.0], "Y97": [3.18, 9.9, 10.24], "Y98": [6.11, 1.14, 1.35], "Y99": [5.21, 1.08, 9.38], "Y100": [2.78, 7.14, 4.38], "Y101": [4.37, 1.33, 4.14], "Y102": [9.44, 5.66, 10.22], "Y103": [8.66, 2.15, 10.55], "Y104": [2.75, 10.42, 4.32], "Ta105": [0.68, 3.1, 4.38]}}, {"charge": "0", "unpaired_electrons": 0, "carriers": "on or beside the defect", "lowest_of_the_charges_tried_at_fermi_levels": "above 3.95 eV", "bonds_of_the_added_Ta": "O at 1.88, O at 1.89, O at 2.00, O at 2.01 Å", "unpaired_electrons_tried_in_either_method": [0, 2], "starts": {"HSE06": 2, "r²SCAN": 29}, "largest_force_ev_per_angstrom": 0.018, "relaxed_positions_of_atoms_that_moved_over_0.15_angstrom": {"O1": [6.58, 1.11, 3.51], "O2": [5.04, 6.24, 10.27], "O3": [4.86, 4.92, 1.57], "O4": [3.8, 2.33, 8.06], "O5": [1.44, 2.14, 0.74], "O6": [9.87, 6.07, 3.0], "O7": [7.06, 0.62, 10.61], "O8": [3.67, 11.87, 5.79], "O9": [6.21, 10.14, 4.79], "O10": [2.07, 11.09, 8.5], "O11": [0.62, 10.47, 5.51], "O12": [2.63, 4.76, 11.3], "O13": [4.13, 1.95, 2.0], "O14": [2.55, 5.94, 2.52], "O15": [4.21, 11.31, 2.84], "O16": [2.77, 2.76, 4.43], "O17": [5.48, 3.19, 5.0], "O18": [8.68, 8.78, 3.74], "O19": [7.85, 6.88, 9.15], "O20": [11.0, 9.93, 9.01], "O21": [11.23, 7.98, 6.59], "O22": [7.47, 2.83, 0.99], "O23": [11.14, 5.89, 0.13], "O24": [3.64, 8.73, 3.34], "O25": [1.44, 10.98, 11.47], "O26": [10.18, 3.11, 0.19], "O27": [8.46, 3.81, 6.52], "O28": [8.78, 0.69, 5.52], "O29": [8.32, 6.7, 6.34], "O30": [1.92, 4.53, 8.65], "O31": [0.61, 1.74, 8.87], "O32": [0.63, 8.1, 3.4], "O33": [3.12, 8.99, 6.17], "O34": [4.49, 5.88, 4.82], "O35": [1.49, 7.87, 0.69], "O37": [-1.58, 1.91, 2.99], "O38": [7.82, 4.1, 9.57], "O40": [4.99, 5.18, 7.7], "O41": [12.19, 4.37, 3.14], "O42": [10.25, 10.93, 3.35], "O43": [10.64, 7.04, 9.03], "O44": [4.71, 9.38, 8.86], "O45": [6.32, 11.92, 7.67], "O46": [9.41, 1.12, 8.58], "O48": [10.06, 12.12, 0.12], "O49": [10.12, 8.93, 0.74], "O50": [6.51, 7.31, 3.12], "O52": [0.5, 1.77, 5.95], "O53": [4.51, 8.78, 11.69], "O54": [5.23, 2.9, 10.55], "O55": [10.65, 4.41, 8.87], "O56": [1.29, 11.64, 2.8], "O57": [2.11, 8.11, 9.06], "O58": [11.15, 4.57, 5.93], "O59": [4.26, 11.83, 10.9], "O60": [2.47, 6.24, 6.49], "O61": [8.08, 5.62, 0.76], "O62": [5.82, 8.1, 6.91], "O63": [8.04, 9.81, 9.27], "Y64": [11.01, 1.4, 1.42], "Y65": [9.22, 8.31, 7.98], "Y66": [5.39, 9.4, 2.2], "Y67": [8.02, 11.08, 3.89], "Y68": [7.05, 8.17, 5.15], "Y69": [8.4, 11.48, 7.65], "Y70": [7.57, 2.5, 4.9], "Y71": [5.08, 10.26, 6.78], "Y72": [10.36, 2.83, 7.52], "Y73": [10.54, 9.15, 4.87], "Y76": [1.19, 9.32, 7.36], "Y77": [3.47, 6.65, 0.61], "Y78": [10.82, 0.6, 4.53], "Y79": [5.86, 5.22, 3.41], "Y80": [0.23, 7.93, 10.38], "Y81": [7.19, 5.29, 7.77], "Y82": [0.77, 3.68, 10.38], "Y83": [11.79, 9.92, 1.86], "Y84": [2.82, 3.72, 1.86], "Y85": [3.83, 4.27, 6.08], "Y86": [2.7, 0.36, 1.14], "Y87": [11.61, 11.92, 9.78], "Y88": [3.94, 7.36, 7.71], "Y89": [8.49, 10.57, 11.37], "Y90": [3.88, 4.26, 9.44], "Y91": [0.56, 5.71, 7.47], "Y93": [6.4, 4.64, 11.34], "Y94": [2.17, 1.1, 7.38], "Y95": [0.43, 6.24, 2.03], "Y97": [3.18, 9.92, 10.27], "Y99": [5.21, 1.05, 9.37], "Y100": [2.74, 7.13, 4.4], "Y101": [4.47, 1.27, 4.13], "Y102": [9.44, 5.63, 10.22], "Y103": [8.62, 2.15, 10.47], "Y104": [2.72, 10.44, 4.34], "Ta105": [0.98, 3.28, 4.71]}}, {"charge": "−1", "unpaired_electrons": 3, "carriers": "some trapped elsewhere in the film", "correction_included_in_hse06_ev": -0.01, "bonds_of_the_added_Ta": "O at 1.93, O at 1.99, O at 2.02, O at 2.11 Å", "atoms_with_most_spin": [{"atom": "Ta105", "spin": 1.36}, {"atom": "O52", "spin": 0.2, "from_the_added_atom_angstrom": 2.1, "bonds": "Ta at 2.11, Y at 2.22, Y at 2.29, Y at 2.31 Å"}, {"atom": "Y85", "spin": 0.18, "from_the_added_atom_angstrom": 3.4, "bonds": "O at 2.22, O at 2.23, O at 2.25, O at 2.38, O at 2.51, O at 2.63 Å"}, {"atom": "O58", "spin": 0.18, "from_the_added_atom_angstrom": 2.0, "bonds": "Ta at 2.02, Y at 2.17, Y at 2.24, Y at 2.51 Å"}], "unpaired_electrons_tried_in_either_method": [1, 3], "starts": {"HSE06": 2, "r²SCAN": 22}, "largest_force_ev_per_angstrom": 0.011, "relaxed_positions_of_atoms_that_moved_over_0.15_angstrom": {"O1": [6.56, 1.11, 3.49], "O2": [5.07, 6.22, 10.33], "O3": [4.87, 4.9, 1.62], "O4": [3.85, 2.41, 8.02], "O5": [1.47, 2.12, 0.69], "O6": [9.87, 6.08, 3.0], "O7": [7.07, 0.63, 10.56], "O8": [3.68, 11.9, 5.73], "O9": [6.21, 10.11, 4.74], "O10": [2.08, 11.11, 8.45], "O11": [0.63, 10.46, 5.44], "O12": [2.64, 4.8, 11.33], "O13": [4.15, 1.93, 1.93], "O14": [2.54, 5.91, 2.56], "O15": [4.23, 11.31, 2.79], "O16": [2.79, 2.94, 4.22], "O17": [5.49, 3.2, 5.0], "O18": [8.67, 8.79, 3.71], "O19": [7.84, 6.88, 9.12], "O20": [11.0, 9.96, 8.97], "O21": [11.23, 8.02, 6.6], "O22": [7.5, 2.81, 0.96], "O23": [11.15, 5.89, 0.1], "O24": [3.64, 8.73, 3.27], "O25": [1.43, 10.97, 11.42], "O26": [10.2, 3.1, 0.15], "O27": [8.44, 3.8, 6.54], "O28": [8.75, 0.64, 5.46], "O29": [8.33, 6.68, 6.31], "O30": [1.95, 4.62, 8.72], "O31": [0.64, 1.79, 8.86], "O32": [0.63, 8.08, 3.37], "O33": [3.12, 8.96, 6.11], "O34": [4.55, 5.94, 4.88], "O35": [1.51, 7.85, 0.67], "O37": [-1.61, 1.76, 2.82], "O38": [7.82, 4.11, 9.57], "O40": [4.98, 5.23, 7.71], "O41": [12.09, 4.32, 3.02], "O42": [10.27, 10.89, 3.32], "O43": [10.61, 7.08, 9.04], "O44": [4.7, 9.34, 8.8], "O45": [6.33, 11.91, 7.63], "O46": [9.43, 1.14, 8.52], "O48": [10.05, 12.11, 0.03], "O49": [10.13, 8.93, 0.71], "O50": [6.51, 7.29, 3.08], "O51": [7.89, 4.31, 3.75], "O52": [0.48, 1.64, 5.96], "O53": [4.51, 8.79, 11.66], "O54": [5.25, 2.91, 10.54], "O55": [10.67, 4.44, 8.85], "O56": [1.32, 11.61, 2.74], "O57": [2.09, 8.09, 8.97], "O58": [11.26, 4.71, 5.99], "O59": [4.25, 11.82, 10.81], "O60": [2.44, 6.15, 6.39], "O61": [8.12, 5.59, 0.76], "O62": [5.83, 8.12, 6.87], "O63": [8.04, 9.81, 9.24], "Y64": [11.04, 1.34, 1.32], "Y65": [9.2, 8.3, 7.95], "Y67": [8.03, 11.08, 3.86], "Y68": [7.05, 8.14, 5.11], "Y69": [8.42, 11.48, 7.62], "Y70": [7.59, 2.48, 4.9], "Y71": [5.09, 10.27, 6.74], "Y72": [10.4, 2.86, 7.46], "Y73": [10.54, 9.15, 4.84], "Y74": [9.23, 4.01, 1.98], "Y76": [1.18, 9.36, 7.31], "Y77": [3.5, 6.64, 0.66], "Y78": [10.81, 0.64, 4.48], "Y79": [5.86, 5.2, 3.46], "Y80": [0.23, 7.95, 10.36], "Y81": [7.19, 5.29, 7.75], "Y82": [0.79, 3.71, 10.38], "Y83": [11.81, 9.9, 1.85], "Y84": [2.79, 3.69, 1.9], "Y85": [3.81, 4.23, 6.11], "Y86": [2.73, 0.35, 1.07], "Y87": [11.62, 11.94, 9.72], "Y88": [3.93, 7.36, 7.6], "Y89": [8.5, 10.57, 11.33], "Y90": [3.91, 4.31, 9.47], "Y91": [0.58, 5.77, 7.53], "Y92": [8.45, 7.54, 1.91], "Y93": [6.43, 4.62, 11.38], "Y94": [2.16, 1.19, 7.33], "Y97": [3.19, 9.91, 10.21], "Y98": [6.13, 1.16, 1.24], "Y99": [5.21, 1.08, 9.32], "Y100": [2.77, 7.13, 4.38], "Y101": [4.44, 1.34, 4.07], "Y102": [9.43, 5.63, 10.21], "Y104": [2.73, 10.46, 4.28], "Ta105": [0.88, 3.26, 4.67]}}], "notes_on_the_results": {"caution": ["This cell began to crystallise in the search, at one charge or more, by the strength of its Bragg reflections. So its levels and bonds needn't be an amorphous film's, and its searched states are given no formation energy."]}}